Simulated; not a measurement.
{"formula": "CuFeO(PO4)", "space_group": "Pnma", "property": "vacancy", "of": {"defect": "O vacancy", "site": ["O", "4c", 0.4152, 0.25, 0.3699], "charge": 0}, "method": {"name": "r²SCAN+U (U = 2.5 eV on Fe) supercell, relaxed in a fixed cell", "program": "dft", "known_error": ""}, "notes": ["It is in an antiferromagnetic supercell of 128 atoms that repeats every 10.4 Å.", "With a U, the energy of elemental O has a shift that is fitted to measured formation enthalpies.", "In the compound the chemical potential of O is at most its element's, and wherever it is lower, the vacancy costs less by as much.", "Only the neutral defect was calculated, though in a crystal with a gap a charged one may cost less.", "An element's sites are numbered in the order in which the structure lists them.", "The remaining notes are on the crystal's structure and ground state.", "r²SCAN+U can choose the wrong magnetic order, or give one to a crystal that really has none."], "caution": "The crystal's structure or ground state is in some doubt; see the notes after the results.", "structure": {"cell": {"a": 7.584, "b": 6.407, "c": 7.144}, "sites": [["Cu", "4a", 0, 0, 0], ["Fe", "4c", 0.1757, 0.25, 0.287], ["P", "4c", 0.3921, 0.25, 0.8691], ["O", "4c", 0.0687, 0.25, 0.5313], ["O", "4c", 0.2364, 0.25, 0.0042], ["O", "4c", 0.4152, 0.25, 0.3699], ["O", "8d", 0.1236, 0.5564, 0.2399]], "relaxed_in": "r²SCAN+U (U = 2.5 eV on Fe)", "starting_structure": "a measured one from the Crystallography Open Database"}, "values": {"formation_energy_with_its_atom_put_in_its_element_eV": 3.34, "element_as": "O₂'s fitted energy", "change_of_net_moment_muB": 0.0}, "ground_state": {"method": "r²SCAN+U", "program": "dft", "energy_above_hull_meV_per_atom": 0, "magnetic_order": "antiferromagnetic"}, "notes_on_the_results": {"notes": ["Of the sites that DFT relaxed, the cheapest is O3.", "Relaxing moves the nearest atoms: 1 Fe by 0.31 Å outwards; 2 Cu by 0.13 Å outwards.", "The crystal's gap in r²SCAN+U is 1.46 eV, and the vacancy leaves 2.0 electrons in it, about 0.8 eV above the valence band. Its empty levels lie down to about 0.2 eV under the conduction band, and further filled levels lie up to about 0.2 eV above the valence band.", "Taken as a simple anion's, the vacancy frees two electrons. A U can hold them on single atoms, so relaxations were started with them on chosen atoms, and with none chosen. In the lowest, they go partly to 1 Fe at 1.9 Å from the empty site. The moment within that atom's sphere is 3.4 μB, against 3.9 in the crystal. Of the three starts, two ended in that state. The start on 1 Fe at 1.9 Å and 1 Fe at 4.4 Å didn't finish, and might be lower. Other placements may be lower.", "A learned potential (PET-OMat) gave DFT its first guesses. It also pushed the atoms around this vacancy to look for other minima, and the lowest that it reached in that way led DFT to the same energy as another starting structure. Also relaxed: another O3, 0.10 eV higher (its largest move is Fe's 0.31 Å and its highest filled level lies about 1.1 eV above the valence band). Further sites were relaxed only with that potential, which puts O2, another O2, O4 and 5 more higher, though it can misrank them.", "The remaining notes are on the crystal's structure and ground state.", "In its magnetic order, a distortion shifts atoms by up to 0.02 Å, which is averaged out in the structure that is given.", "The crystal has moments on Cu, which has no U, and in our tests on such compounds the gap in r²SCAN+U was typically a third of HSE06's."]}, "run_times": {"this_property": ["The learned potential PET-OMat, relaxations of a supercell with a vacancy (127 atoms, 10 defect positions): 2.9 min on 16 vCPUs (Intel Xeon).", "r²SCAN+U relaxation in a fixed cell, 9 runs (4 k-points, spin-polarised): from 53 s (128 atoms, 6 steps) to 16 min (127 atoms, 11 steps) on 16 vCPUs, summing to 64 min.", "r²SCAN+U single point, 4 runs (spin-polarised): from 39 s (64 atoms, 8 k-points) to 11 min (127 atoms, 18 k-points) on 16 vCPUs (Intel Xeon), summing to 19 min.", "r²SCAN+U relaxation in a fixed cell, with its SCF unconverged (127 atoms, 4 k-points, spin-polarised): 41 min on 16 vCPUs (Intel Xeon).", "Together these used 34 vCPU-hours.", "Its runs, timed or not, include those on the perfect crystal, but not any shared ones behind its element's energy."]}}